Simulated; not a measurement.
{"formula": "Ir2S3", "space_group": "Pbcn", "property": "point defect", "of": {"defect": "interstitial S"}, "method": {"name": "HSE06 supercell at one k-point, with the atoms held where r²SCAN left them after a search in PBEsol, and corrected for its size", "program": "VASP 6.6.1, with our DFT code for the band gap and the permittivities, our DFT code for the step to the valence-band top, and pydefect 0.10.1 for the correction", "known_error": "This sort of defect wasn't checked systematically, but donors' levels deeper than 0.1 eV were 0.3 eV from measured ones on average, and anion vacancies' 0.5 eV. Any check of this hybrid's levels against measurement, here or in the notes, used r²SCAN's step from the supercell's highest filled level to the valence-band top. None was repeated with the hybrid's own step, which is used here. That step is calculated in our DFT code, and is taken to be the same in VASP."}, "notes": ["Charges from +2 to −2 were calculated, in a supercell of 80 atoms whose images lie 12.1 Å apart. There, at one mean-value k-point, away from Γ, VASP relaxed 20 defect structures with PBEsol, and then, with r²SCAN, the best at each charge that the defect held. A relaxation stops, often at its first step in the second functional, once it is predicted to gain under 4 meV more in the first or 8 meV in the second, and that gain is counted. One that runs out of steps may have up to 50 meV left. The size correction (after Kumagai and Oba) uses a static permittivity of 16.7 to 18.4 by axis.", "Each charge's spin was chosen in PBEsol, at a k-point that splits degenerate levels, so a higher one may be the true one. Only its likeliest places were calculated, so a lower one may have been missed. Only the nearest neighbours are listed, so longer bonds may be left out."], "caution": "Some of these results are doubtful; see the notes after them.", "structure": {"cell": {"a": 8.502, "b": 6.027, "c": 6.167}, "sites": [["Ir", "8d", 0.1078, 0.2493, 0.0297], ["S", "4c", 0, 0.5452, 0.25], ["S", "8d", 0.1502, 0.1093, 0.391]], "relaxed_in": "r²SCAN", "starting_structure": "a calculated one from the Materials Project"}, "values": {"host_band_gap_eV": 1.78, "stable_charges": [2, 1, 0], "further_charges_may_be_stable": true, "transition_levels": [{"charges": "+2/+1", "above_valence_band_eV": 0.34, "below_conduction_band_eV": 1.44}, {"charges": "+1/0", "above_valence_band_eV": 0.47, "below_conduction_band_eV": 1.31}]}, "ground_state": {"method": "r²SCAN", "program": "our DFT code", "energy_above_hull_meV_per_atom": 0, "magnetic_order": "none"}, "notes_on_the_results": {"notes": ["VASP then ran HSE06 on five of the defect's structures and on the perfect cell, with the atoms held. Those are the states that were stable in r²SCAN or might become so, and the hybrid hasn't tested any other charge. The valence-band top is the perfect cell's highest level, moved by HSE06's own step from its k-point to the true top, and the gap of 1.8 eV is HSE06's by our DFT code. These values leave out spin–orbit coupling, which narrows the ground state's gap by 0.04 eV. The step from the perfect cell's highest filled level to the valence-band top is 0.34 eV, by two HSE06 runs in our DFT code on r²SCAN's structures: the perfect supercell at its one k-point, and the crystal's own cell on a k-mesh. Having only one k-point shifts that level, usually downwards through the exact exchange, and counting the step from it cancels that error.", "A carrier is widely spread in the hybrid. In so small a cell its exchange with itself and the size correction then make its level too deep, so that isn't settled.", "A charge of −1 isn't counted, since its last carriers are probably the band's own, which only so small a cell holds near the defect.", "As the Fermi level rises through the gap, the defect's charge seems to go from +2 to +1, then 0, then −1. (+2/+1) lies 0.34 eV above the valence-band top and 1.44 eV below the conduction-band bottom. (+1/0) lies 0.47 eV above the valence-band top and 1.31 eV below the conduction-band bottom. (0/−1) isn't settled, and came out 1.62 eV above the valence-band top and 0.16 eV below the conduction-band bottom.", "Counting from the valence-band top, the study from r²SCAN's energies, in the same gap, has (+2/+1) at 0.56 eV; (+1/0) at 0.62 eV.", "At a charge of −1, with one unpaired electron and 57% of the atoms' spin on three Ir, it has 2 S at 1.98 to 2.37 Å and 1 Ir at 2.17 Å, and one S atom has moved 0.8 Å away from it. At a charge of 0, it has 2 S at 1.97 to 2.37 Å and 1 Ir at 2.16 Å, and one S atom has moved 0.7 Å away from it. At a charge of +1, with one unpaired electron and 71% of the atoms' spin on two S and four Ir, it has 1 S at 1.99 Å and 2 Ir at 2.23 to 2.38 Å, and one S atom has moved 1.0 Å away from it. At a charge of +2, it has 1 S at 2.02 Å and 2 Ir at 2.27 to 2.42 Å, and one S atom has moved 1.0 Å away from it.", "At a charge of −1 a carrier has a wide orbital, which in so small a cell gains up to 0.10 eV too much by exchange with itself, so it may be bound that much less.", "The charge +1 is stable by only 0.06 eV, which is within this method's error, so it may not be stable at all.", "Another form of this crystal is 1 meV per atom lower, so this one may be unstable to a distortion that this supercell can't hold.", "The remaining notes are on the crystal's structure and ground state.", "At its size, the gap in r²SCAN is typically 20 to 40% too narrow, by our tests, and can be under half the real one."]}, "run_times": {"this_property": ["Our DFT code, r²SCAN single point (20 atoms, 36 k-points): 16 s on 4 vCPUs (AMD EPYC).", "Our DFT code, HSE06 single point with band energies (20 atoms, 64 k-points, bands at 3 k-points): 4.0 min on 16 vCPUs (AMD EPYC).", "Our DFT code, r²SCAN single point with band energies (20 atoms, 64 k-points, bands at 4 k-points): 18 s on 4 vCPUs (AMD EPYC).", "Our DFT code, r²SCAN DFPT Γ-point phonons, permittivity and Born charges with their ground state (20 atoms, 72 k-points, further k-points of its own for the field's response): 2.4 min on 16 vCPUs (AMD EPYC).", "pydefect, finite-size charge corrections, 22 runs: 2 to 3 s each on 4 vCPUs, summing to 50 s.", "Our DFT code, HSE06 single point of the perfect supercell for the step to the valence-band top (80 atoms, 1 k-point): 42 s on 16 vCPUs (Intel Xeon).", "Our DFT code, HSE06 single point with band edges for the step to the valence-band top (20 atoms, 48 k-points): 38 s on 16 vCPUs (Intel Xeon).", "Its runs, timed or not, include those on the perfect crystal, and the semilocal search for the defect's structures."]}}